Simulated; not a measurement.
{"formula": "Pu2(SO4)3", "space_group": "C2/c", "property": "orbital make-up of the electronic states", "method": {"name": "r²SCAN+U (U = 1 eV on Pu), with Löwdin's projections of the states", "program": "dft", "known_error": "We haven't tested it with a U on an f shell, and without a U another choice of orbitals often changes a share by 10 to 60% of itself, and typically moves a centre by 0.1 eV, or by 0.3 for an early metal's d and 0.7 for a metal's p."}, "notes": ["The DFT code projects the states on free atoms' orbitals, made orthogonal by Löwdin's method, and our own script averages over energy, so counts and shares are approximate.", "A shell's centre is the mean energy of the middle 80% of its filled states, over all its element's atoms, and its marks are the means around their 10% and 90% points. Its count includes its share of the bonds, so a formally empty shell has one too.", "What a shell has below the lowest energy that is counted, as in the 2s bands of N, O and F, is left out, so its count can be short.", "Energies are from the valence-band top, and states are counted down to −12 eV. A shell may have gaps between its marks, so its centre is a mean and needn't be a level. Weight in a distant band can pull a mark far out, and the centre too.", "The U lowers the filled states of the shell that it acts on and raises the empty ones, so these figures depend on its size.", "In reality the 5f states of Pu are much changed by spin–orbit coupling and by correlation, which are left out, so their figures are only a rough guide.", "The shares of the highest filled and the lowest empty state are means over any states that are degenerate with them. Those within 0.3 eV can differ, since a flatter band nearby can outweigh that state.", "The rest of the states lies in shells that aren't named, such as most elements' outer s, or in no orbital, as between the atoms. Most metals' empty p shells aren't projected on, so their neighbours' counts and shares take in part of that weight.", "The d shell of Pu is wide enough to take in part of the neighbours' states, so its weight in the filled states can be too high.", "The remaining notes are on the crystal's structure and ground state.", "With spin–orbit coupling a gap in r²SCAN+U is usually too narrow, so it needn't be nearer the real one than the gap without.", "r²SCAN+U can choose the wrong magnetic order, or give one to a crystal that really has none."], "caution": "The crystal's structure or ground state is in some doubt; see the notes after the results.", "structure": {"cell": {"a": 16.438, "b": 9.534, "c": 9.736, "beta": 124.35}, "sites": [["Pu", "8f", 0.1114, 0.2475, 0.0706], ["S", "4e", 0, 0.0403, 0.25], ["S", "8f", 0.1424, 0.3903, 0.754], ["O", "8f", 0.0516, 0.315, 0.6294], ["O", "8f", 0.0632, 0.1296, 0.2237], ["O", "8f", 0.0635, 0.0485, 0.8976], ["O", "8f", 0.1317, 0.4592, 0.2133], ["O", "8f", 0.1617, 0.3721, 0.9207], ["O", "8f", 0.2256, 0.3324, 0.7535]], "relaxed_in": "r²SCAN+U (U = 1 eV on Pu)", "starting_structure": "a guess, made by putting other elements into another crystal's structure, and relaxing or resizing it with learned potentials"}, "values": {"filled_shells": {"Pu 6d": {"electrons_per_atom": 1.1, "centre_eV": -6.17, "lower_mark_eV": -10.5, "upper_mark_eV": -2.8}, "Pu 5f": {"electrons_per_atom": 5.2, "centre_eV": -0.47, "lower_mark_eV": -2.4, "upper_mark_eV": 0.0}, "S 3p": {"electrons_per_atom": 1.2, "centre_eV": -8.14, "lower_mark_eV": -8.7, "upper_mark_eV": -6.0}, "O 2p": {"electrons_per_atom": 4.8, "centre_eV": -4.76, "lower_mark_eV": -8.7, "upper_mark_eV": -2.5}}, "shares_within_0.3_eV_of_the_valence_band_top_percent": {"Pu 5f": 94, "O 2p": 4, "the rest": 1}, "shares_within_0.3_eV_of_the_conduction_band_bottom_percent": {"Pu 5f": 93, "O 2p": 3, "the rest": 3}, "shares_of_the_highest_filled_state_percent": {"Pu 5f": 98, "O 2p": 1, "the rest": 1}, "shares_of_the_lowest_empty_state_percent": {"Pu 5f": 94, "O 2p": 1, "S 3p": 1, "the rest": 3}, "other_spins_edge_below_the_valence_band_top_eV": 2.24, "other_spins_edge_above_the_conduction_band_bottom_eV": 1.69, "top_and_bottom_have_opposite_spins": false}, "ground_state": {"method": "r²SCAN+U", "program": "dft", "energy_above_hull_meV_per_atom": 0, "magnetic_order": "ferromagnetic", "kind_of_order_is_decided_in_this_method": false}, "notes_on_the_results": {"notes": ["The remaining notes are on the crystal's structure and ground state.", "The crystal's relaxation began in space group R-3c with 34 atoms in the primitive cell, and didn't keep that symmetry.", "The ground state's moments on plutonium are the spins alone, without the orbital moments that spin–orbit coupling brings. The real moments on plutonium, and their order, may be quite different, or they may vanish.", "The magnetic order is undecided, since the lowest states are too close to rank with confidence.", "The electrons with a U may settle in several states, and this is the lowest that a search found in this cell. An order of f orbitals can distort a crystal far more here than it really does."]}, "run_times": {"this_property": ["r²SCAN+U single point with density of states (34 atoms, 4×4×4 k-mesh, 8×8×8 k-mesh for the density of states, spin-polarised): 9.2 min on 16 vCPUs (Intel Xeon)."]}}